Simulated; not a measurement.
{"material": "Zr₂Ni on ZnO(0001)", "family": "contacts to zinc oxide and gallium oxide", "design": {"semiconductor": "ZnO", "face": "(0001)", "contact": "Zr2Ni"}, "name": "Zr₂Ni on ZnO(0001)", "semiconductor": "ZnO", "semiconductor_face": "(0001)", "contact": "Zr2Ni", "contact_structure": "relaxed from COD 1539772", "contact_space_group": "I4/mcm", "spin": "none, so any magnetic order is left out", "terminating_element": null, "segregated_element": null, "method": "Periodic cells of alternating semiconductor and contact, each with two interfaces and its own orientation of the contact, which takes the strain. The learned potential PET-MAD chose each cell's endings and arrangement. Our DFT code then relaxed all but the semiconductor's middle in r²SCAN (PAW, 480 eV). A barrier joins r²SCAN's Fermi level to the bulk's HSE06 band edges through the electrostatic potential in that middle, with spin–orbit coupling in the valence edge. It is the named face's, and the interface energy is the mean of that face's and the opposite one's. The interface energy is against the bulk semiconductor and the strained contact, whose strain energy is the learned potential's, at the chemical potentials given, which are in the middle of any range that is left free, and against the pure element for any added atoms. That with no reservoir has each cell at the potentials that favour it least, of those that the two crystals allow. A relaxation has settled once its forces are under 0.12 eV/Å and the next step promises under 0.03 eV, or once they are under 0.35 eV/Å and two steps have gained under 0.03 eV.", "check_against_measurements": {"summary": "This method failed its comparison with measurements on such contacts. Against published electron barriers of 28 contacts on ZnO and β-Ga₂O₃, it was 0.57 eV off (root mean square), and 0.28 eV too low on average. The difference between two contacts was 0.75 eV off, which is worse than the 0.25 eV of predicting none, as it makes barriers vary with the metal far more than measured ones do. Compounds and interface energies are unchecked. That comparison came before the search was made to favour stoichiometric faces, and a rerun of most of its cases was still worse than predicting none. The calculated gaps of ZnO and β-Ga₂O₃ are only 2.50 and 4.19 eV, against a measured 3.35 (as quoted in Allen's thesis, University of Canterbury, 2008) and 4.88 (as quoted by Mock et al., Physical Review B 96, 245205, 2017), so hole barriers are probably too low. So these values are this method's, and aren't known to be a real contact's.", "properties": {}}, "notes": ["on this polar face the barrier is rough, as the potential's slope in the semiconductor's middle is followed in a straight line to the face", "every interface is clean and at 0 K; the search lets the outer 3 to 4 Å of each crystal mix, which for a reactive metal can take up most or all of the contact, as that may be only 11 Å thick", "the search is short and can miss the lowest arrangement, and the barriers have no image lowering or band bending", "the k-mesh is shifted to leave out the zone's centre, so states at a band's very edge aren't sampled; a negative barrier means that the Fermi level lies in the band, and its size is rough", "VASP supplied the band edges' small steps from the k-mesh to the true extrema, and the spin–orbit shift", "in choosing the cells, any more or less O than a stoichiometric face has was priced at whichever end of the semiconductor's range of chemical potentials favours it least", "the search could add or remove outer atoms, so the element that meets the contact needn't be the one that usually ends this face"], "caution": "Some of these results are doubtful; see the notes after them.", "electron_barrier_eV": 0.16, "hole_barrier_eV": 2.34, "hse06_band_gap_eV": 2.5, "interface_energy_J_per_m2": -6.78, "interface_energy_with_no_reservoir_J_per_m2": -4.03, "values_are": "means over the cells", "cells_without_a_result": 0, "barrier_standard_error_eV": 0.27, "barrier_standard_error_is": "from the 0.27 eV by which such a contact's cells usually scatter", "chemical_potentials_against_the_elements_eV": {"Zn": -1.64, "O": -1.64, "Zr": -0.23, "Ni": -0.47}, "cells": [{"contact_face": "(110)", "contact_strains_percent": [7.0, 6.2], "area_angstrom2": 27.3, "formula": "Ni6O29Zn24Zr17", "electron_barrier_eV": 0.16, "hole_barrier_eV": 2.34, "interface_energy_J_per_m2": -6.78, "rough_electron_barrier_at_the_opposite_face_eV": -0.28, "depth_of_the_deepest_atom_whose_bonding_differs_from_the_bulks_angstrom": 5.2, "k_mesh": [6, 6, 1], "largest_force_eV_per_angstrom": 0.239, "relaxation_settled": true, "thickest_mixed_layer_angstrom": 2.4, "contact_atoms": 23, "contact_atoms_over_3.6_angstrom_from_the_semiconductors": 10, "structure_from_the_learned_potential": {"lattice_angstrom": [[0.0, 5.61, 0.0], [-4.858, -2.805, 0.0], [2.314, -0.181, 40.286]], "species": ["Zr", "Ni", "Ni", "Zr", "Zr", "Zr", "O", "O", "O", "O", "Zr", "Zn", "Zn", "Zn", "O", "O", "O", "Zn", "Zn", "Zn", "O", "O", "O", "Zn", "Zn", "Zn", "O", "O", "O", "Zn", "Zn", "Zn", "O", "O", "O", "Zn", "Zn", "Zn", "O", "O", "O", "Zn", "Zn", "Zn", "O", "O", "O", "Zn", "Zn", "Zn", "Zn", "Zn", "Zn", "O", "O", "O", "Zr", "Zr", "O", "O", "O", "O", "Zr", "Zr", "Zr", "Ni", "Ni", "Zr", "Zr", "Zr", "Zr", "Ni", "Ni", "Zr", "Zr", "Zr"], "cartesian_positions_angstrom": [[-0.325, 0.072, -17.081], [-0.34, 2.833, -16.591], [-2.724, 1.457, -16.417], [-2.723, -1.338, -15.615], [-4.426, 1.354, -14.245], [-1.103, 1.483, -14.135], [-3.903, -0.65, -13.839], [-1.562, 3.587, -13.831], [-2.79, 1.588, -12.951], [-0.183, 0.072, -12.952], [-3.172, 3.533, -12.422], [-4.56, -0.822, -10.174], [-1.717, 4.37, -10.131], [-3.451, 2.126, -10.004], [-4.85, -0.926, -8.201], [-1.609, 4.669, -8.185], [-3.243, 1.865, -8.086], [-3.227, -0.018, -7.501], [-1.595, 2.795, -7.497], [-0.026, 0.023, -7.496], [-3.236, -0.004, -5.548], [-0.002, 0.005, -5.546], [-1.618, 2.806, -5.547], [0.002, 1.872, -4.887], [-1.619, 4.673, -4.889], [-3.24, 1.868, -4.897], [0.0, 1.87, -2.929], [-1.619, 4.675, -2.929], [-3.239, 1.87, -2.929], [-3.239, 0.0, -2.296], [0.0, 0.0, -2.296], [-1.619, 2.805, -2.296], [-3.239, 0.0, -0.316], [0.0, 0.0, -0.316], [-1.619, 2.805, -0.316], [0.0, 1.87, 0.316], [-1.619, 4.675, 0.316], [-3.239, 1.87, 0.316], [0.0, 1.87, 2.296], [-1.619, 4.675, 2.296], [-3.239, 1.87, 2.296], [-3.239, 0.0, 2.929], [0.0, 0.0, 2.929], [-1.619, 2.805, 2.929], [-3.232, 0.017, 4.93], [-0.028, 0.009, 4.91], [-1.614, 2.782, 4.912], [0.012, 1.873, 5.6], [-1.64, 4.676, 5.571], [-3.231, 1.876, 5.647], [0.18, 4.593, 7.662], [0.562, 1.965, 8.086], [-2.034, 3.141, 7.668], [-0.203, 5.857, 9.225], [-2.471, 2.356, 9.627], [-3.39, 4.974, 9.932], [-1.871, 0.587, 10.203], [-3.767, 3.152, 11.007], [-0.634, 4.687, 11.604], [-0.613, 1.538, 11.707], [-3.021, 1.528, 12.29], [-3.071, 4.376, 12.631], [0.191, 3.107, 12.815], [-1.524, 5.836, 13.222], [-3.077, 3.044, 14.339], [-0.544, 1.614, 15.187], [-3.118, 0.172, 15.331], [-0.58, 4.291, 15.819], [1.131, 7.015, 17.41], [-2.133, 1.484, 17.342], [-0.465, 4.197, 18.825], [-2.866, -0.005, 19.518], [-0.495, 1.365, 19.521], [-2.883, 2.772, 20.21], [-1.219, 5.511, 21.688], [0.34, 2.76, 21.658]]}, "structure_relaxed_in_r2scan": {"lattice_angstrom": [[0.0, 5.61, 0.0], [-4.858, -2.805, 0.0], [2.37, -0.412, 40.112]], "species": ["Zr", "Ni", "Ni", "Zr", "Zr", "Zr", "O", "O", "O", "O", "Zr", "Zn", "Zn", "Zn", "O", "O", "O", "Zn", "Zn", "Zn", "O", "O", "O", "Zn", "Zn", "Zn", "O", "O", "O", "Zn", "Zn", "Zn", "O", "O", "O", "Zn", "Zn", "Zn", "O", "O", "O", "Zn", "Zn", "Zn", "O", "O", "O", "Zn", "Zn", "Zn", "Zn", "Zn", "Zn", "O", "O", "O", "Zr", "Zr", "O", "O", "O", "O", "Zr", "Zr", "Zr", "Ni", "Ni", "Zr", "Zr", "Zr", "Zr", "Ni", "Ni", "Zr", "Zr", "Zr"], "cartesian_positions_angstrom": [[-0.377, 0.077, -17.08], [-0.364, 2.802, -16.594], [-2.786, 1.532, -16.401], [-2.762, -1.348, -15.662], [-4.463, 1.354, -14.255], [-1.14, 1.465, -14.167], [-3.934, -0.659, -13.884], [-1.596, 3.584, -13.872], [-2.824, 1.596, -12.973], [-0.213, 0.082, -12.994], [-3.18, 3.554, -12.421], [-4.43, -0.804, -10.136], [-1.598, 4.234, -10.122], [-3.604, 2.115, -10.007], [-4.832, -0.93, -8.174], [-1.595, 4.648, -8.169], [-3.238, 1.859, -8.086], [-3.204, -0.018, -7.51], [-1.593, 2.779, -7.509], [-0.016, 0.015, -7.501], [-3.227, -0.009, -5.541], [0.001, 0.001, -5.537], [-1.609, 2.798, -5.541], [0.01, 1.869, -4.896], [-1.612, 4.666, -4.897], [-3.234, 1.865, -4.907], [0.0, 1.87, -2.929], [-1.619, 4.675, -2.929], [-3.239, 1.87, -2.929], [-3.239, 0.0, -2.296], [0.0, 0.0, -2.296], [-1.619, 2.805, -2.296], [-3.239, 0.0, -0.316], [0.0, 0.0, -0.316], [-1.619, 2.805, -0.316], [0.0, 1.87, 0.316], [-1.619, 4.675, 0.316], [-3.239, 1.87, 0.316], [0.0, 1.87, 2.296], [-1.619, 4.675, 2.296], [-3.239, 1.87, 2.296], [-3.239, 0.0, 2.929], [0.0, 0.0, 2.929], [-1.619, 2.805, 2.929], [-3.241, 0.026, 4.92], [-0.033, 0.024, 4.898], [-1.613, 2.803, 4.884], [-0.005, 1.884, 5.598], [-1.654, 4.688, 5.619], [-3.251, 1.888, 5.642], [-0.049, 4.592, 7.635], [0.507, 1.974, 8.086], [-2.188, 3.049, 7.644], [-0.223, 5.868, 9.24], [-2.441, 2.397, 9.586], [-3.399, 4.991, 9.895], [-1.906, 0.618, 10.243], [-3.775, 3.182, 10.969], [-0.678, 4.708, 11.596], [-0.602, 1.562, 11.706], [-3.031, 1.452, 12.094], [-3.092, 4.354, 12.648], [0.164, 3.158, 12.752], [-1.543, 5.847, 13.271], [-3.07, 3.089, 14.37], [-0.488, 1.596, 15.188], [-3.126, 0.228, 15.298], [-0.578, 4.285, 15.763], [1.233, 6.997, 17.352], [-2.043, 1.488, 17.298], [-0.361, 4.195, 18.715], [-2.747, -0.015, 19.437], [-0.411, 1.31, 19.42], [-2.756, 2.725, 20.118], [-1.099, 5.379, 21.555], [0.403, 2.676, 21.502]]}}], "notes_on_the_results": {"notes": ["in cell 1 one or more of the contact's atoms have at least four O neighbours, as in their oxide, which the mixed layer's thickness can miss; the barrier is that of this reacted interface", "in cell 1 the two interfaces together hold much more O than the semiconductor's formula gives, as the search could add and remove atoms; a real contact with less O to draw on could have another barrier", "at electron barriers under 0.37 eV the Fermi level is inside r²SCAN's own conduction band, whose electrons may hold the barrier up", "in its cell the two crystals have mixed, so the interface isn't abrupt: the barrier there is that of the mixed layer found, and not of the contact's own crystal and face, and the interface energy includes the heat of that reaction, as far as this thin cell and short search let it go", "the search could add or remove atoms at the chemical potentials given, as if from a reservoir, and the interface energy includes what that gained; had the two crystals been their only source, with pure elements left over, the same cells would give −4.03 J/m², or less if those elements reacted in turn"]}, "run_times": ["structure search with the learned potential PET-MAD, 4 runs (76 to 166 atoms): 291 to 833 s each on 16 vCPUs (AMD EPYC, Intel Xeon).", "r²SCAN relaxation in our DFT code (76 atoms): 188 s on 16 vCPUs (AMD EPYC).", "r²SCAN single point in our DFT code (76 atoms): 356 s on 16 vCPUs (Intel Xeon)."]}